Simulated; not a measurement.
{"formula": "Ca2PdAu3Al4", "space_group": "P-4m2", "property": "relaxed structure and formation energy", "method": {"name": "r²SCAN", "program": "our DFT code", "known_error": "On alloys and other crystals with few anions or none in our tests, it missed measured formation enthalpies by 0.05 eV per atom and volumes by 1.5% on average. Its competing phases and elements may have used any of our builds. Put on one zero, their energies agreed within 0.13 meV per atom in nine of ten, but about one magnetic run in fifty ended in another state."}, "notes": ["A learned potential took the relaxation's first steps, and DFT finished it. No distortion of lower symmetry was looked for, except any that an order of spins or orbitals brings, so the crystal may be unstable against one.", "The values with spin–orbit coupling rest on a further run, with no atom moved. All the others leave it out. In our tests on six compounds, our DFT code and VASP differed by 0.01 eV per atom on average in the coupling's effect on the formation energy.", "The hull is built from a list of measured and predicted phases of these elements, in the same method. Most of those were relaxed by a learned potential and then loosely by DFT, which in a few left the potential's cell as it was.", "In our tests the cohesive energies of 22 transition metals missed by 0.4 eV per atom on average, and a compound carries its elements' errors in proportion.", "The states at the Fermi level are averaged over about 0.1 eV.", "A label such as Au1 counts that element's sites, in the structure's order.", "Our list of phases has no other structure of this formula, so none was compared."], "structure": {"cell": {"a": 4.341, "c": 10.486}, "sites": [["Ca", "2g", 0, 0.5, 0.248], ["Pd", "1a", 0, 0, 0], ["Au", "1b", 0.5, 0.5, 0], ["Au", "2g", 0, 0.5, 0.6363], ["Al", "1c", 0.5, 0.5, 0.5], ["Al", "1d", 0, 0, 0.5], ["Al", "2g", 0, 0.5, 0.8768]], "relaxed_in": "r²SCAN", "before_relaxation": {"source": "a calculated one from the Alexandria database", "space_group": "P-4m2", "cell": {"a": 4.331, "c": 10.761}, "sites": [["Ca", "2g", 0, 0.5, 0.2485], ["Pd", "1a", 0, 0, 0], ["Au", "1b", 0.5, 0.5, 0], ["Au", "2g", 0, 0.5, 0.6385], ["Al", "1c", 0.5, 0.5, 0.5], ["Al", "1d", 0, 0, 0.5], ["Al", "2g", 0, 0.5, 0.8747]]}}, "values": {"formation_energy_eV_per_atom": -0.729, "energy_above_hull_meV_per_atom": 34, "cohesive_energy_eV_per_atom": 4.02, "band_gap_eV": 0.0, "states_at_fermi_level_per_eV_per_atom": 0.45, "unenhanced_sommerfeld_coefficient_mJ_per_K2_per_mol_of_atoms": 1.06, "density_g_per_cm3": 7.44, "volume_Å3_per_atom": 19.76, "magnetic_order": "none", "formation_energy_with_spin_orbit_eV_per_atom": -0.754, "band_gap_with_spin_orbit_eV": 0.0, "states_at_fermi_level_with_spin_orbit_per_eV_per_atom": 0.46, "dimensions_of_bonding": 3, "is_polar": false, "nearest_neighbours_Å": {"Au–Al": 2.52, "Pd–Al": 2.53, "Ca–Au": 3.3}, "neighbours": {"Ca": "6 Au (4 at 3.30 and 2 at 3.39 Å), 8 Al (4 at 3.34 and 4 at 3.42 Å) and 2 Pd at 3.39 Å", "Pd": "4 Al at 2.53 Å, 4 Au at 3.07 Å and 4 Ca at 3.39 Å [distorted cuboctahedron]", "Au1": "4 Al at 2.53 Å, 4 Pd at 3.07 Å and 4 Ca at 3.39 Å [distorted cuboctahedron]", "Au2": "5 Al (1 at 2.52 and 4 at 2.60 Å) and 4 Ca at 3.30 Å", "Al1 and Al2": "4 Au at 2.60 Å, 4 Al at 3.07 Å and 4 Ca at 3.42 Å [distorted cuboctahedron]", "Al3": "3 Au (1 at 2.52 and 2 at 2.53 Å), 2 Pd at 2.53 Å and 4 Ca at 3.34 Å"}, "lowest_mixture_of_other_formulas": [{"formula": "Ca3Au4Al4", "space_group": "Immm", "share_of_atoms": 0.55, "formation_energy_eV_per_atom": -0.736, "structure_is_from": "Alexandria"}, {"formula": "CaAu2Al2", "space_group": "P4/nmm", "share_of_atoms": 0.25, "formation_energy_eV_per_atom": -0.689, "structure_is_by_analogy": true}, {"formula": "PdAl", "space_group": "P2_13", "share_of_atoms": 0.2, "formation_energy_eV_per_atom": -0.926, "structure_is_from": "the Materials Project"}], "energy_above_that_mixture_meV_per_atom": 34}, "notes_on_the_results": {"notes": ["The formation energy is relative to fcc Ca, fcc Pd (ferromagnetic in r²SCAN, unlike the real metal; the moments lower that metal by about 10 meV per Pd atom), fcc Au and fcc Al.", "No lower state came from starting with parallel spins."]}, "run_times": {"relaxation_and_ground_state": ["The learned potential PET-MAD, first guess at the structure, which DFT may not use (10 atoms): 14 s on 4 vCPUs (AMD EPYC).", "Our DFT code, r²SCAN single point, 5 runs (10 atoms): from 12 s (192 k-points, light settings) to 27 s (192 k-points, spin-polarised, light settings) on 4 vCPUs (AMD EPYC), summing to 1.8 min.", "Our DFT code, r²SCAN relaxation (10 atoms, 196 k-points, 5 steps): 15 s on 16 vCPUs (AMD EPYC).", "Our DFT code, r²SCAN single point with band energies (10 atoms, 256 k-points, bands at 115 k-points): 15 s on 16 vCPUs (AMD EPYC).", "Our DFT code, r²SCAN single point with density of states (10 atoms, 147 k-points, 1,176-point k-mesh for the density of states): 9 s on 16 vCPUs (AMD EPYC).", "Our DFT code, r²SCAN+SOC single point with density of states (10 atoms, 147 k-points, 1,176-point k-mesh for the density of states): 35 s on 16 vCPUs (AMD EPYC).", "Together these used 28 vCPU-minutes."]}}